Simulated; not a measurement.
{"formula": "Pd14PtZn", "space_group": "Amm2", "property": "orbital make-up of the electronic states", "method": {"name": "r²SCAN, with Löwdin's projections of the states", "program": "our DFT code", "known_error": "In our tests on 61 crystals, our DFT code and VASP agreed within 0.05 eV on a centre and 1 point on a share nine times in ten, but another choice of orbitals often changes a share by 10 to 60% of itself, and typically moves a centre by 0.1 eV, or by 0.3 for an early metal's d and 0.7 for a metal's p."}, "notes": ["Our DFT code projects the states on free atoms' orbitals, made orthogonal by Löwdin's method, and our own script averages over energy, so counts and shares are approximate.", "A shell's centre is the mean energy of the middle 80% of its filled states, over all its element's atoms, and its marks are the means around their 10% and 90% points. Its count includes its share of the bonds, so a formally empty shell has one too.", "In our tests against measurement (in arXiv:1505.05245 and arXiv:2007.11150), r²SCAN put the d states of Zn and Cd 1.6 to 3.2 eV too high.", "Energies are from the Fermi level, and states are counted down to −12 eV, or −17 for Zn 3d. A shell may have gaps between its marks, so its centre is a mean and needn't be a level. Weight in a distant band can pull a mark far out, and the centre too.", "Densities of states are of both spins, and are converged to about 5%, except beside narrow peaks and in dips. Those at the Fermi level are averaged over about 0.1 eV, so beside a steep edge they take in its tail.", "The rest of the states lies in shells that aren't named, such as most elements' outer s, or in no orbital, as between the atoms. Most metals' empty p shells aren't projected on, so their neighbours' counts and shares take in part of that weight.", "These states are calculated without spin–orbit coupling, which would split Pt 5d."], "caution": "The crystal's structure or ground state is in some doubt; see the notes after the results.", "structure": {"cell": {"a": 9.06, "b": 5.514, "c": 9.535}, "sites": [["Pd", "2a", 0, 0, 0.0002], ["Pd", "2a", 0, 0, 0.5], ["Pd", "4c", 0.2496, 0, 0.1679], ["Pd", "4c", 0.2519, 0, 0.6688], ["Pd", "4d", 0, 0.2494, 0.7505], ["Pd", "4e", 0.5, 0.2494, 0.0862], ["Pd", "8f", 0.2539, 0.2482, 0.9169], ["Pt", "2b", 0.5, 0, 0.3343], ["Zn", "2b", 0.5, 0, 0.8346]], "relaxed_in": "r²SCAN", "starting_structure": "a calculated one from the Alexandria database"}, "values": {"filled_shells": {"Pd 4d": {"electrons_per_atom": 9.3, "centre_eV": -2.59, "lower_mark_eV": -4.7, "upper_mark_eV": -0.5}, "Pt 5d": {"electrons_per_atom": 9.0, "centre_eV": -3.02, "lower_mark_eV": -5.1, "upper_mark_eV": -0.6}, "Zn 3d": {"electrons_per_atom": 10.0, "centre_eV": -6.97, "lower_mark_eV": -7.1, "upper_mark_eV": -6.3}}, "states_at_the_fermi_level_per_eV_per_atom": 1.19, "mean_states_per_eV_per_atom_in_ranges_from_the_fermi_level": {"−1.5 to 0 eV": 1.68, "−0.3 to 0 eV": 1.48, "0 to 0.3 eV": 1.04, "0 to 1.5 eV": 0.45}, "shares_at_the_fermi_level_percent": {"Pd 4d": 86, "Pt 5d": 7, "the rest": 7}, "states_at_the_fermi_level_per_eV_per_atom_of_its_element": {"Pd 4d": 1.18, "Pt 5d": 1.33, "Zn 3d": 0.006}}, "ground_state": {"method": "r²SCAN", "program": "our DFT code", "energy_above_hull_meV_per_atom": 18, "magnetic_order": "ferromagnetic"}, "notes_on_the_results": {"notes": ["Within 1.5 eV of the Fermi level the density of states, per eV and atom and averaged over about 0.1 eV, is highest (1.93) at −0.35 eV. Within 1.5 eV of the Fermi level it is lowest (0.24) at +0.90 eV.", "The remaining notes are on the crystal's structure and ground state.", "Another structure of this formula, one built by analogy with a form of MgPd₁₄Pt, in space group P4/mmm, lies 15 meV per atom below the crystal.", "DFT often gives a metal weak moments that the real one lacks, so this one's may not be real."]}, "run_times": {"this_property": ["Our DFT code, r²SCAN single point with density of states (16 atoms, 256 k-points, 1,568-point k-mesh for the density of states, spin-polarised): 7.8 min on 16 vCPUs (Intel Xeon)."]}}